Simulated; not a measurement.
{"formula": "Cu2ZnGeS4", "space_group": "I-42m", "property": "point defect", "of": {"defect": "Zn on Ge's site"}, "method": {"name": "HSE06 supercell at one k-point, with the atoms held where r²SCAN left them after a search in PBEsol, and corrected for its size", "program": "VASP 6.6.1, with our DFT code for the band gap and the permittivities, our DFT code for the step to the valence-band top, and pydefect 0.10.1 for the correction", "known_error": "This sort of defect wasn't checked systematically, but donors' levels deeper than 0.1 eV were 0.3 eV from measured ones on average, and anion vacancies' 0.5 eV. Any check of this hybrid's levels against measurement, here or in the notes, used r²SCAN's step from the supercell's highest filled level to the valence-band top. None was repeated with the hybrid's own step, which is used here. That step is calculated in our DFT code, and is taken to be the same in VASP."}, "notes": ["Charges from 0 to −2 were calculated, in a supercell of 48 atoms whose images lie 9.9 Å apart. There, at one mean-value k-point, away from Γ, VASP relaxed seven defect structures with PBEsol, and then, with r²SCAN, the best at each charge that the defect held. A relaxation stops, often at its first step in the second functional, once it is predicted to gain under 4 meV more in the first or 8 meV in the second, and that gain is counted. One that runs out of steps may have up to 50 meV left. The size correction (after Kumagai and Oba) uses a static permittivity of 10.0 to 10.7 by axis.", "Only the nearest neighbours are listed, so longer bonds may be left out.", "The remaining notes are on the crystal's structure and ground state.", "r²SCAN puts Cu's and Ag's filled d levels too high, so such a compound's gap is typically 0.6 to 1.1 eV too narrow, and can close."], "caution": "Some of these results are doubtful; see the notes after them.", "values": {"host_band_gap_eV": 1.64, "stable_charges": [0, -1, -2], "further_charges_may_be_stable": true, "transition_levels": [{"charges": "0/-1", "above_valence_band_eV": null, "below_conduction_band_eV": null}, {"charges": "-1/-2", "above_valence_band_eV": 0.64, "below_conduction_band_eV": 1.0}]}, "structure": {"cell": {"a": 5.28, "c": 10.626}, "sites": [["Cu", "4d", 0, 0.5, 0.25], ["Zn", "2a", 0, 0, 0], ["Ge", "2b", 0, 0, 0.5], ["S", "8i", 0.2422, 0.2422, 0.373]], "relaxed_in": "r²SCAN", "starting_structure": "a calculated one from the Materials Project"}, "ground_state": {"method": "r²SCAN", "program": "our DFT code", "energy_above_hull_meV_per_atom": 0, "magnetic_order": "none"}, "notes_on_the_results": {"notes": ["VASP then ran HSE06 on four of the defect's structures and on the perfect cell, with the atoms held. Those are the states that were stable in r²SCAN or might become so, and the hybrid hasn't tested any other charge. The valence-band top is the perfect cell's highest level, moved by HSE06's own step from its k-point to the true top, and the gap of 1.6 eV is HSE06's by our DFT code. The step from the perfect cell's highest filled level to the valence-band top is 0.36 eV, by two HSE06 runs in our DFT code on r²SCAN's structures: the perfect supercell at its one k-point, and the crystal's own cell on a k-mesh. Having only one k-point shifts that level, usually downwards through the exact exchange, and counting the step from it cancels that error.", "A carrier that is widely spread in r²SCAN isn't shown to be localised in the hybrid. In so small a cell its exchange with itself and the size correction then make its level too deep, so that isn't settled. In our tests such acceptors came out 0.15 to 0.35 eV deeper than measured.", "As the Fermi level rises through the gap, the defect's charge goes from 0 to −1, then −2. (0/−1) isn't settled, and came out 0.01 eV above the valence-band top and 1.63 eV below the conduction-band bottom. (−1/−2) lies 0.64 eV above the valence-band top and 1.00 eV below the conduction-band bottom. No positive state was found to be stable in the gap.", "Counting from the valence-band top, the study from r²SCAN's energies, in the same gap, has (0/−1) not settled; (−1/−2) at 1.06 eV.", "At a charge of −2, it has 4 S at 2.32 Å, where Ge had 4 S at 2.26 Å. At a charge of −1, with one unpaired electron and 73% of the atoms' spin on four Cu and three S, it has 4 S at 2.32 Å, where Ge had 4 S at 2.26 Å. At a charge of 0, it has 4 S at 2.29 Å, where Ge had 4 S at 2.26 Å.", "No run was made at a positive charge, since the search stops where PBEsol shows no level of the defect's own for more holes, so such a state isn't ruled out.", "These further numbers aren't settled. Another state at a charge of 0 isn't counted, since a carrier has a wide orbital, which in so small a cell gains too much by exchange with itself. If it is counted, then by HSE06's own states, at 0, −1 and −2, (0/−1) lies 0.21 eV above the valence-band top. The energy of a hole in a wide orbital depends on the cell. At its one k-point, the perfect crystal's highest filled level lies 0.36 eV below the valence-band top, and the hole gains up to 0.15 eV by exchange with itself.", "Another form of this crystal is 5 meV per atom lower, so this one may be unstable to a distortion that this supercell can't hold."]}, "run_times": {"this_property": ["Our DFT code, r²SCAN single point (8 atoms, 75 k-points): 4 s on 4 vCPUs (AMD EPYC).", "Our DFT code, HSE06 single point with band energies (8 atoms, 5×5×5 k-mesh, bands at 1 k-point): 28 s on 16 vCPUs (AMD EPYC).", "Our DFT code, r²SCAN single point with band energies (8 atoms, 147 k-points, bands at 4 k-points): 6 s on 4 vCPUs (AMD EPYC).", "Our DFT code, r²SCAN DFPT Γ-point phonons, permittivity and Born charges with their ground state (8 atoms, 245 k-points, 2,400-point non-uniform k-mesh for the field's response in a reduced basis): 9.8 min on 16 vCPUs (AMD EPYC).", "pydefect, finite-size charge corrections, 10 runs: 2 to 3 s each on 4 vCPUs, summing to 23 s.", "Our DFT code, HSE06 single point of the perfect supercell for the step to the valence-band top (48 atoms, 1 k-point): 35 s on 16 vCPUs (Intel Xeon).", "Our DFT code, HSE06 single point with band edges for the step to the valence-band top (8 atoms, 180 k-points): 59 s on 16 vCPUs (Intel Xeon).", "Its runs, timed or not, include those on the perfect crystal, and the semilocal search for the defect's structures."]}}